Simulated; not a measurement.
{"formula": "C16H14N2NiO5", "space_group": "P-1", "property": "relaxed structure and formation energy", "method": {"name": "r²SCAN+rVV10", "program": "dft", "known_error": "On molecular and organic crystals with hydrogen in our tests, none with a Hubbard U, it put 14 formation energies 0.1 eV per atom below their measured enthalpies, and made volumes 5% too small, on average. Its competing phases and elements may have used any of our builds. Put on one zero, their energies agreed within 0.13 meV per atom in nine of ten, but about one magnetic run in fifty ended in another state."}, "notes": ["The hull is built from a list of measured and predicted phases of these elements, in the same method. Most of those were relaxed by a learned potential and then loosely by DFT, which in a few left the potential's cell as it was.", "In our tests the cohesive energies of 22 transition metals missed by 0.4 eV per atom on average, and a compound carries its elements' errors in proportion.", "The formation energy leaves out zero-point energy, which matters with so much hydrogen.", "An organic compound can lie far above the hull and still keep, since its bonds change only over high barriers.", "The groups are judged by their atoms' distances, and leave out bonds to metals.", "A label such as N1 counts that element's sites, in the structure's order.", "The formation energy is relative to N₂ molecules, H₂ molecules, ferromagnetic fcc Ni, graphite and O₂ molecules.", "Our list of phases has no other structure of this formula, so none was compared.", "Without a U, the gap in r²SCAN+rVV10 of a compound with moments on an open d shell can be several times too narrow.", "r²SCAN+rVV10 can choose the wrong magnetic order, or give one to a crystal that really has none."], "caution": "Some of these results are doubtful; see the notes after them.", "structure": {"cell": {"a": 7.387, "b": 10.018, "c": 10.213, "alpha": 96.27, "beta": 106.23, "gamma": 101.58}, "sites": [["N", "2i", 0.0148, 0.305, 0.1304], ["N", "2i", 0.3896, 0.3887, 0.2774], ["H", "2i", 0.0287, 0.2441, 0.7976], ["H", "2i", 0.0885, 0.097, 0.5872], ["H", "2i", 0.1787, 0.0989, 0.955], ["H", "2i", 0.1746, 0.4088, 0.5325], ["H", "2i", 0.2039, 0.8725, 0.5433], ["H", "2i", 0.224, 0.8496, 0.9834], ["H", "2i", 0.2605, 0.1296, 0.754], ["H", "2i", 0.3154, 0.8328, 0.3409], ["H", "2i", 0.3172, 0.4387, 0.9351], ["H", "2i", 0.3602, 0.0267, 0.5401], ["H", "2i", 0.3462, 0.6552, 0.6441], ["H", "2i", 0.3903, 0.1127, 0.0591], ["H", "2i", 0.3632, 0.2312, 0.5474], ["H", "2i", 0.4473, 0.6944, 0.0279], ["Ni", "2i", 0.2159, 0.1944, 0.206], ["C", "2i", 0.0246, 0.9536, 0.7143], ["C", "2i", 0.0287, 0.4609, 0.8363], ["C", "2i", 0.0591, 0.6813, 0.2224], ["C", "2i", 0.0857, 0.4417, 0.1836], ["C", "2i", 0.17, 0.0481, 0.6671], ["C", "2i", 0.1709, 0.7396, 0.9433], ["C", "2i", 0.2255, 0.5113, 0.916], ["C", "2i", 0.2505, 0.724, 0.2984], ["C", "2i", 0.287, 0.4867, 0.2618], ["C", "2i", 0.2963, 0.6504, 0.9686], ["C", "2i", 0.2948, 0.9706, 0.6082], ["C", "2i", 0.3275, 0.4357, 0.5915], ["C", "2i", 0.3698, 0.6276, 0.3203], ["C", "2i", 0.4224, 0.5731, 0.6533], ["C", "2i", 0.4319, 0.3358, 0.602], ["C", "2i", 0.4524, 0.9349, 0.7203], ["O", "2i", 0.0067, 0.0089, 0.1721], ["O", "2i", 0.0705, 0.1619, 0.3594], ["O", "2i", 0.2874, 0.1643, 0.0279], ["O", "2i", 0.4214, 0.1122, 0.3209], ["O", "2i", 0.4464, 0.9508, 0.8421]], "relaxed_in": "r²SCAN+rVV10", "before_relaxation": {"source": "a measured one from the Crystallography Open Database", "space_group": "P-1", "cell": {"a": 7.48, "b": 10.209, "c": 10.536, "alpha": 97.53, "beta": 106.67, "gamma": 100.84}, "sites": [["N", "2i", 0.0121, 0.3034, 0.1352], ["N", "2i", 0.3839, 0.3871, 0.2804], ["H", "2i", 0.0139, 0.2591, 0.796], ["H", "2i", 0.1011, 0.0886, 0.6015], ["H", "2i", 0.186, 0.116, 0.968], ["H", "2i", 0.2039, 0.4139, 0.5478], ["H", "2i", 0.2135, 0.8838, 0.5518], ["H", "2i", 0.2224, 0.8323, 0.973], ["H", "2i", 0.2512, 0.1142, 0.7463], ["H", "2i", 0.3002, 0.8103, 0.3292], ["H", "2i", 0.304, 0.4551, 0.9363], ["H", "2i", 0.3519, 0.0223, 0.5588], ["H", "2i", 0.3569, 0.6392, 0.6398], ["H", "2i", 0.361, 0.113, 0.057], ["H", "2i", 0.3769, 0.2503, 0.5667], ["H", "2i", 0.4229, 0.6852, 0.018], ["Ni", "2i", 0.2128, 0.191, 0.2101], ["C", "2i", 0.0248, 0.9515, 0.7137], ["C", "2i", 0.0304, 0.465, 0.8379], ["C", "2i", 0.0592, 0.6767, 0.2188], ["C", "2i", 0.0824, 0.4398, 0.1844], ["C", "2i", 0.1693, 0.0442, 0.6695], ["C", "2i", 0.1724, 0.7397, 0.9385], ["C", "2i", 0.2243, 0.5147, 0.9173], ["C", "2i", 0.2469, 0.7183, 0.2929], ["C", "2i", 0.2832, 0.484, 0.2622], ["C", "2i", 0.2944, 0.6511, 0.9663], ["C", "2i", 0.2943, 0.9675, 0.6118], ["C", "2i", 0.3351, 0.4379, 0.5943], ["C", "2i", 0.3653, 0.6232, 0.3166], ["C", "2i", 0.4281, 0.5736, 0.6505], ["C", "2i", 0.437, 0.3405, 0.6075], ["C", "2i", 0.4528, 0.9337, 0.7206], ["O", "2i", 0.0047, 0.0096, 0.1756], ["O", "2i", 0.0696, 0.1617, 0.3599], ["O", "2i", 0.2808, 0.1622, 0.0351], ["O", "2i", 0.4239, 0.114, 0.3204], ["O", "2i", 0.4503, 0.9514, 0.8384]]}}, "values": {"formation_energy_eV_per_atom": -0.337, "energy_above_hull_meV_per_atom": 148, "cohesive_energy_eV_per_atom": 5.2, "band_gap_eV": 1.96, "gap_is_direct": false, "least_direct_gap_eV": 1.97, "density_g_per_cm3": 1.77, "volume_Å3_per_atom": 9.21, "magnetic_order": "antiferromagnetic", "kind_of_order_is_decided_in_this_method": false, "net_moment_μB_per_formula_unit": 0.0, "covalent_groups_of_non_metals_per_formula_unit": {"C12H8N2": 1, "C4H4O4": 1, "H2O": 1}, "dimensions_of_bonding": 1, "is_polar": false, "nearest_neighbours_Å": {"H–O": 0.99, "H–C": 1.08, "C–O": 1.25, "N–C": 1.32, "C–C": 1.36, "Ni–O": 2.02}, "neighbours": {"N1 and N2": "2 C at 1.32 to 1.35 Å (119° apart) and 1 Ni at 2.03 to 2.06 Å", "H1, H2, H4, H5, H6, H7, H8, H9, H10, H11, H13 and H14": "1 C at 1.08 to 1.10 Å", "H3 and H12": "1 O at 0.99 to 1.00 Å, facing 1 O at 1.63 to 1.68 Å (O–H···O 162 to 178°)", "Ni": "4 O at 2.02 to 2.15 Å and 2 N at 2.03 and 2.06 Å [NiO₄N₂ octahedron, angles 62 to 103°]", "C1 and C16": "2 O at 1.25 to 1.28 Å (119 to 126° apart) and 1 C at 1.50 to 1.52 Å", "C2 and C13": "3 C at 1.41 to 1.43 Å", "C3, C7, C8, C10, C12 and C15": "1 H at 1.08 to 1.09 Å and 2 C at 1.36 to 1.43 Å (C–C–C 119 to 121°)", "C4 and C9": "1 N at 1.35 Å and 2 C at 1.41 to 1.43 Å", "C5 and C11": "2 H at 1.09 to 1.10 Å (105 to 108° apart) and 2 C at 1.50 to 1.52 Å (C–C–C 112 to 113°)", "C6 and C14": "1 H at 1.08 Å, 1 N at 1.32 Å and 1 C at 1.40 Å (N–C–C 122°)", "O1, O2 and O4": "1 C at 1.26 to 1.28 Å and 1 Ni at 2.02 to 2.15 Å (C–O–Ni 88 to 126°)", "O3": "2 H at 0.99 and 1.00 Å (107° apart) and 1 Ni at 2.04 Å", "O5": "1 C at 1.25 Å"}, "lowest_mixture_of_other_formulas": [{"formula": "C", "share_of_atoms": 0.408}, {"formula": "(NH4)2CO3·H2O", "space_group": "Pnma", "share_of_atoms": 0.224, "formation_energy_eV_per_atom": -0.855, "structure_is_from": "OQMD"}, {"formula": "NH3·H2O", "space_group": "Pbca", "share_of_atoms": 0.184, "formation_energy_eV_per_atom": -0.675}, {"formula": "H2O", "space_group": "R-3", "share_of_atoms": 0.158, "formation_energy_eV_per_atom": -1.067, "structure_is_from": "the Materials Project"}, {"formula": "Ni", "share_of_atoms": 0.026}], "energy_above_that_mixture_meV_per_atom": 148}, "measured": ["Measured at an unlisted temperature: a = 7.480 Å, b = 10.209 Å, c = 10.536 Å, α = 97.53°, β = 106.67° and γ = 100.84° (Zhou et al., Crystal Growth & Design, 2005; COD 4505171). The relaxed volume is 5.7% smaller. In the measured cell, the relaxed fractional coordinates put every atom but H within 0.11 Å of its measured place, and every H within 0.25 Å. A measured place of H is often rough, above all where it was found with X-rays, which hardly see H and put it too near the atom that it is bonded to."], "notes_on_the_results": {"notes": ["DFT reaches this structure both by itself and after a learned potential has taken the relaxation's first steps. No distortion of lower symmetry was looked for, except any that an order of spins or orbitals brings, so the crystal may be unstable against one.", "The lowest orders that were compared lie within 1 meV per magnetic atom of each other, so in this method the crystal would order only below about 10 K, if at all, unless other pairs of spins couple more strongly.", "Its volume ends 6% smaller than in the measured structure from which it began. The calculation leaves out thermal and zero-point expansion.", "The strongest bonds, judged by their lengths, form chains, and the shortest contact between those is H–O at 1.68 Å. Between atoms other than H it is O–O at 2.67 Å.", "The magnetic order is undecided, since the lowest states are too close to rank with confidence.", "The band gap is indirect, from the zone-boundary point k = (−0.5, 0.5, 0.5) to the zone-boundary point k = (0, 0.5, −0.5). The least direct gap lies at the zone-boundary point k = (0, 0.5, −0.5). Here k is in the reciprocal axes of the conventional cell."]}, "run_times": {"relaxation_and_ground_state": ["The learned potential PET-OMat, first guess at the structure, which DFT may not use (76 atoms): 63 s on 4 vCPUs (AMD EPYC).", "r²SCAN+rVV10 single point, 24 runs: from 9 s (76 atoms, 12 k-points, spin-polarised, light settings) to 23 s (152 atoms, 6 k-points, spin-polarised, light settings) on 16 vCPUs (AMD EPYC), summing to 6.9 min.", "r²SCAN+rVV10 relaxation, 6 runs (76 atoms, spin-polarised): from 26 s (18 k-points, 2 steps) to 2.0 min (60 k-points, 2 steps) on 16 vCPUs (AMD EPYC), summing to 6.7 min.", "r²SCAN+rVV10 single point with band energies, 3 runs (76 atoms, 60 k-points, spin-polarised): from 2.0 min (bands at 15 k-points) to 4.2 min (bands at 95 k-points) on 16 vCPUs (AMD EPYC), summing to 8.6 min.", "Together these used 6.0 vCPU-hours."]}}